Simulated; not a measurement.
{"formula": "HfCu4ZnAl2", "space_group": "R-3m", "property": "optical response and colour of a metal", "method": {"name": "r²SCAN", "program": "dft", "known_error": "In our tests on 21 metals, its reflectance near 633 nm missed the measured one by 4 percentage points in the median, but by 19 to 28 in copper, TiN and AuAl₂, and in an earlier test by 38 in VN."}, "notes": ["The spectrum is that of independent particles, without local fields or spin–orbit coupling. The free electrons' damping isn't calculated, but taken as 0.1 eV. The transitions between bands are smeared by 0.1 eV, and their lifetimes, which would smooth peaks and dips, are left out.", "A reflectance is a flat surface's at normal incidence, and the colour is that of its mirror reflection in daylight. They and ε are means over polarisations. The film is free-standing and has that mean ε, and the sunlight is AM1.5G. The sphere is far smaller than the wavelength, and a value for a range is a mean over photon energy.", "r²SCAN puts the filled d bands of Cu too high, so any transitions from them begin too low, in a true metal by some tenths of an eV.", "The lowest plasmon is taken as the first energy at which ε₁ rises through zero with an ε₂ under 2, or under 5 if that zero is sharp. The strongest peak of energy loss can lie far higher. Over 8 eV ε₁ often grazes zero, so the plasmon can be many eV wide, and another zero could have counted. Its energy hasn't been tested against measurement."], "structure": {"cell": {"a": 4.147, "c": 22.357}, "sites": [["Hf", "3a", 0, 0, 0], ["Cu", "6c", 0, 0, 0.1275], ["Cu", "6c", 0, 0, 0.3907], ["Zn", "3b", 0, 0, 0.5], ["Al", "6c", 0, 0, 0.2495]], "relaxed_in": "r²SCAN", "starting_structure": "a calculated one from the Alexandria database"}, "values": {"unscreened_plasma_energy_of_free_electrons_eV": 5.42, "least_unscreened_plasma_energy_over_polarisations_eV": 5.1, "polarisation_of_plasmon_and_onset": "along c", "lowest_plasmon_eV": 14.9, "interband_onset_eV": null, "reflectance_percent": {"450 nm": 51, "550 nm": 52, "633 nm": 56, "650 nm": 57}, "permittivity_at_633_nm": {"ε1": -4.1, "ε2": 18}, "interband_ε2": {"0.5 eV": 45, "0.75 eV": 36, "1 eV": 30, "1.25 eV": 29, "1.5 eV": 25, "2 eV": 17, "3 eV": 13, "5 eV": 8.5}, "plasmonic_quality_−ε1/ε2_at_633_nm": 0.22, "colour_CIELAB": {"L*": 78, "a*": 1, "b*": 1, "C*": 2}, "sunlight_absorbed_by_an_opaque_piece_percent": 39, "daylight_through_a_10_nm_film_percent": 26, "width_of_hyperbolic_range_eV": 0.0, "absorption_of_a_small_sphere_in_water_um2_per_um3": {"400 to 700 nm": 15, "700 to 1350 nm": 5.6}, "mean_interband_ε2_from_800_to_2500_nm": 32}, "ground_state": {"method": "r²SCAN", "program": "dft", "energy_above_hull_meV_per_atom": 76, "magnetic_order": "none"}, "notes_on_the_results": {"notes": ["The free electrons' plasma energy is 5.42 eV (5.1 across c and 6.0 along c). The plasmon is given for light polarised along c, where the crystal conducts best. With the transitions between bands, the lowest plasmon lies at 14.90 eV, where that polarisation's ε₁ rises through zero and ε₂, with the free electrons' part, is 0.76.", "Up to 8 eV, the mean ε₂ of the transitions between bands has a local peak of 17 at 3.7 eV. For light polarised along c, the ε₂ of the transitions between bands is already over 1 at 0.3 eV, the lowest energy that is looked at, so no onset is given. A clear window, in which it stays under 1 just above the plasmon, is looked for only where the plasmon lies under 5 eV.", "At 633 nm, by axis, ε is −0.75 + 17i across c and −11 + 21i along c. Depending on the polarisation, it reflects 52% across c and 66% along c, a contrast of 14 points.", "The absorption of a small sphere of it in water has no strong, clear peak between 0.5 and 5 eV, but rises to 63 μm² per μm³ by 5 eV. The sphere's plasmon needs ε₁ near −3.5 and a small ε₂.", "From 2.09 eV to 3.66 eV, ε₁ is negative for one polarisation and positive for another. But to count as hyperbolic it has to be larger in size than ε₂ in both, and no such range is 0.05 eV wide. Within that stretch it comes nearest at 3.44 eV, where ε is 4.7 + 16i across c and −2.9 + 8.6i along c."]}, "run_times": {"this_property": ["r²SCAN single point with independent-particle optics (8 atoms, 578 k-points, 289-point k-mesh for the optics, 101 bands, k·p interpolation between the k-points): 74 s on 4 vCPUs (Intel Xeon)."]}}